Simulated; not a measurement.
{"formula": "InN", "space_group": "F-43m", "property": "point defect", "of": {"defect": "In vacancy"}, "method": {"name": "r²SCAN supercell at one k-point, searched from several starting structures in PBEsol, corrected for its size, and set against HSE06's band edges", "program": "VASP 6.6.1, with our DFT code for the band edges and the permittivity, and pydefect 0.10.1 for the correction", "known_error": "This sort of defect wasn't checked systematically, but donors' levels deeper than 0.1 eV were 0.4 eV from measured ones on average, and anion vacancies' 0.6 eV; formation energies were 0.5 eV off for Schottky and Frenkel pairs, nearly all in halides, and a like calculation of neutral oxygen vacancies was 0.8 eV off; those tests had no host whose gap r²SCAN closes."}, "notes": ["Charges from +3 to −3 were calculated, in a supercell of 54 atoms whose images lie 10.6 Å apart. There, at one mean-value k-point, away from Γ, VASP relaxed 39 defect structures with PBEsol, and then, with r²SCAN, the best at each charge that the defect held. A relaxation stops, often at its first step in the second functional, once it is predicted to gain under 4 meV more in the first or 8 meV in the second, and that gain is counted. One that runs out of steps may have up to 50 meV left. The size correction (after Kumagai and Oba) uses a static permittivity of 12.7, from our DFT code's perturbation theory with r²SCAN. That functional gives this crystal next to no gap, so the permittivity is a rough one, from a coarse k-mesh that avoids the points of high symmetry, and with the response to a field in HSE06.", "At a charge of −1 or above, the vacancy's holes can bond the anions around it in many ways. So further starting structures brought those anions together, or moved one towards the empty site. The most promising new structures, if any, were also relaxed in r²SCAN, and count where it finds them clearly lower. A still lower one isn't ruled out.", "Only the nearest neighbours are listed, so longer bonds may be left out."], "caution": "Some of these results are doubtful; see the notes after them.", "structure": {"cell": {"a": 4.999}, "sites": [["In", "4a", 0, 0, 0], ["N", "4c", 0.25, 0.25, 0.25]], "relaxed_in": "r²SCAN", "starting_structure": "a calculated one from the Open Quantum Materials Database"}, "values": {"host_band_gap_eV": 0.47, "stable_charges": [2, 1], "further_charges_may_be_stable": true, "transition_levels": [{"charges": "+2/+1", "above_valence_band_eV": null, "below_conduction_band_eV": null}], "formation_energy_with_fermi_level_at_valence_band_top_eV": {"+3": 3.65, "+2": 3.49, "+1": null}, "formation_energy_with_fermi_level_in_mid_gap_eV": 3.96, "growth_for_these_energies": {"chemical_potentials_from_elements_at_0_K_eV": {"In": 0.0}, "in_equilibrium_with": ["elemental In"]}, "unpaired_electrons": {"+2": 1}}, "ground_state": {"method": "r²SCAN", "program": "our DFT code", "energy_above_hull_meV_per_atom": 13, "magnetic_order": "none"}, "notes_on_the_results": {"notes": ["Aligned by the mean electrostatic potential, HSE06's valence-band top lies 0.46 eV below r²SCAN's, and its conduction-band bottom level with r²SCAN's, whose gap is 0.00 eV with the supercell's settings. Since its bands meet or nearly do, r²SCAN's edges needn't be the same states as HSE06's, so whatever rests on them is rough. Unless it is said below, a deep level stays put while those edges move, so its depth changes by that edge's shift.", "The level (+2/+1) isn't given: a further electron may well be held like the one before it, but this method can't show how deeply. It isn't known whether the defect can turn negative.", "At a charge of +2, with one unpaired electron and 66% of the atoms' spin on two In and six N, one N atom nearby moves 2.6 Å, into the empty site, and then has 2 N at 1.30 to 1.39 Å, while one other N atom moves 2.5 Å, and 4 atoms have between them formed 3 N–N bonds of 1.30 to 1.41 Å.", "At a charge of +3 it or the atoms near it can rearrange, but the best such structure that was found misses being stable by 0.15 eV where it comes nearest: one N atom nearby moves 2.4 Å, into the empty site, and then has 2 N at 1.32 Å.", "By these energies the crystal can't form from N₂ at 1000 K and 1 bar (−1.03 eV for N), so the growth that needs the least of that gas is taken, whether or not it is the best.", "These further numbers aren't settled. By r²SCAN's own states, at +3, +2, +1, 0, −1, −2 and −3, (+2/+1) lies 0.02 eV inside the conduction band, and (+1/0) lies 3.26 eV inside the conduction band. A level so far inside a band says little of the defect, since one of its two states is then far from the lowest at its charge. A carrier in a wide orbital is counted from its band edge there, and moves with it from r²SCAN to HSE06. The energy of so spread an electron depends on the cell. At its one k-point, the perfect crystal's lowest empty level lies 1.51 eV above the conduction-band bottom.", "Whether a charge more negative than +1 is stable isn't known, since that turns on an energy that this method can't give.", "These numbers aren't settled, and are only for information. With the Fermi level at the valence-band top, the formation energy came out at 3.94 eV or less at a charge of +1, 4.40 eV or less at 0, 8.12 eV at −1, 9.13 eV at −2 and 11.07 eV at −3. A bound isn't a run's energy, but that of the next charge with a weakly bound carrier added.", "The remaining notes are on the crystal's structure and ground state.", "The crystal lies 13 meV per atom above another structure of this formula, a measured one (COD 1010169) in space group P6_3mc.", "The ground state's bands, in r²SCAN, touch or overlap only slightly, and that functional can close a real gap."]}, "run_times": {"this_property": ["Our DFT code, r²SCAN single point, 2 runs (2 atoms): 3 s (7×7×7 k-mesh) and 6 s (19×19×19 k-mesh) on 4 vCPUs (AMD EPYC).", "Our DFT code, HSE06 single point (2 atoms, 8×8×8 k-mesh): 4 s on 16 vCPUs (AMD EPYC).", "Our DFT code, HSE06 single point with band energies (2 atoms, 8×8×8 k-mesh, bands at 2 k-points): 9 s on 16 vCPUs (AMD EPYC).", "Our DFT code, r²SCAN single point with band energies (2 atoms, 8×8×8 k-mesh, bands at 4 k-points): 4 s on 4 vCPUs (AMD EPYC).", "Our DFT code, r²SCAN DFPT permittivity and Born charges with their ground state, stopped by an error (2 atoms, 6×6×6 k-mesh): 2 s on 16 vCPUs (AMD EPYC).", "Our DFT code, HSE06 DFPT permittivity and Born charges with their ground state (2 atoms, 6×6×6 k-mesh): 2.7 min on 16 vCPUs (Intel Xeon).", "Our DFT code, r²SCAN DFPT Γ-point phonons with their ground state (2 atoms, 6×6×6 k-mesh): 13 s on 4 vCPUs (AMD EPYC).", "pydefect, finite-size charge corrections, 45 runs: 2 to 3 s each on 4 vCPUs, summing to 1.9 min.", "Its runs, timed or not, include those on the perfect crystal, and any on an element, but not those behind its hull of competing phases."]}}